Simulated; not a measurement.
{"formula": "LuPtAl", "space_group": "Pnma", "property": "optical response and colour of a metal", "method": {"name": "r²SCAN", "program": "dft", "known_error": "In our tests on 21 metals, its reflectance near 633 nm missed the measured one by 4 percentage points in the median, but by 19 to 28 in copper, TiN and AuAl₂, and in an earlier test by 38 in VN."}, "notes": ["The spectrum is that of independent particles, without local fields or spin–orbit coupling. The free electrons' damping isn't calculated, but taken as 0.1 eV. The transitions between bands are smeared by 0.1 eV, and their lifetimes, which would smooth peaks and dips, are left out.", "A reflectance is a flat surface's at normal incidence, and the colour is that of its mirror reflection in daylight. They and ε are means over polarisations. The film is free-standing and has that mean ε, and the sunlight is AM1.5G. The sphere is far smaller than the wavelength, and a value for a range is a mean over photon energy.", "The lowest plasmon is taken as the first energy at which ε₁ rises through zero with an ε₂ under 2, or under 5 if that zero is sharp. The strongest peak of energy loss can lie far higher. Over 8 eV ε₁ often grazes zero, so the plasmon can be many eV wide, and another zero could have counted. Its energy hasn't been tested against measurement."], "caution": "The crystal's structure or ground state is in some doubt; see the notes after the results.", "values": {"unscreened_plasma_energy_of_free_electrons_eV": 3.94, "least_unscreened_plasma_energy_over_polarisations_eV": 3.15, "polarisation_of_plasmon_and_onset": "along a", "lowest_plasmon_eV": 15.56, "interband_onset_eV": null, "reflectance_percent": {"450 nm": 49, "550 nm": 50, "633 nm": 55, "650 nm": 55}, "permittivity_at_633_nm": {"ε1": -2.6, "ε2": 16}, "interband_ε2": {"0.5 eV": 41, "0.75 eV": 44, "1 eV": 45, "1.25 eV": 33, "1.5 eV": 22, "2 eV": 15, "3 eV": 13, "5 eV": 6.4}, "plasmonic_quality_−ε1/ε2_at_633_nm": 0.16, "colour_CIELAB": {"L*": 77, "a*": 4, "b*": 2, "C*": 5}, "sunlight_absorbed_by_an_opaque_piece_percent": 41, "daylight_through_a_10_nm_film_percent": 31, "width_of_hyperbolic_range_eV": 0.0, "absorption_of_a_small_sphere_in_water_um2_per_um3": {"400 to 700 nm": 19, "700 to 1350 nm": 5.3}, "mean_interband_ε2_from_800_to_2500_nm": 37}, "structure": {"cell": {"a": 6.728, "b": 4.354, "c": 7.661}, "sites": [["Lu", "4c", 0.0275, 0.25, 0.1814], ["Pt", "4c", 0.2692, 0.25, 0.8819], ["Al", "4c", 0.1454, 0.25, 0.5626]], "relaxed_in": "r²SCAN", "starting_structure": "a calculated one from the Materials Project"}, "ground_state": {"method": "r²SCAN", "program": "dft", "energy_above_hull_meV_per_atom": 0, "magnetic_order": "none"}, "notes_on_the_results": {"notes": ["The free electrons' plasma energy is 3.94 eV (4.3 along a, 4.2 along b and 3.1 along c). The plasmon is given for light polarised along a, where the crystal conducts best. That polarisation's ε₁ first rises through zero at 3.30 eV, but with an ε₂ of 7.3 that is too damped to count as a plasmon. The lowest zero that is sharp, or has little loss, is the plasmon at 15.56 eV.", "For light polarised along a, the ε₂ of the transitions between bands is already over 1 at 0.3 eV, the lowest energy that is looked at, so no onset is given. A clear window, in which it stays under 1 just above the plasmon, is looked for only where the plasmon lies under 5 eV.", "At 633 nm, by axis, ε is −9.1 + 14i along a, −2.4 + 15i along b and 3.9 + 19i along c. Depending on the polarisation, it reflects 64% along a, 52% along b and 50% along c, a contrast of 14 points.", "The absorption of a small sphere of it in water has no strong, clear peak between 0.5 and 5 eV, but rises to 66 μm² per μm³ by 5 eV. The sphere's plasmon needs ε₁ near −3.5 and a small ε₂.", "From 3.30 eV to 5.18 eV, ε₁ is negative for one polarisation and positive for another, and that is the widest of several such stretches. But to count as hyperbolic it has to be larger in size than ε₂ in both, and no such range is 0.05 eV wide. Within that stretch it comes nearest at 3.64 eV, where ε is 1.0 + 7.4i along a, 3.3 + 6.6i along b and −3.8 + 7.7i along c.", "The remaining notes are on the crystal's structure and ground state.", "Learned potentials relaxed some other structures of this formula and put them higher, and DFT didn't calculate them, so one may still be lower."]}, "run_times": {"this_property": ["r²SCAN single point with independent-particle optics (12 atoms, 280 k-points, 106 empty bands): 92 min on 4 vCPUs (AMD EPYC)."]}}